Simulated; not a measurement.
{"formula": "MnCO3", "space_group": "Pnma", "property": "magnetic ordering temperature, exchange couplings and magnons", "method": {"name": "r²SCAN+U (U = 1.7 eV on Mn) fit to collinear orders' energies, with a classical Monte Carlo", "program": "The DFT code and UppASD 6.0.2", "known_error": "On oxides and fluorides with a U it was mostly too low, and came within a quarter of the measured ordering temperature for 7 of 9 in our first test but only 1 of 11 in a second, where it gave 0.1 to 2 times the measured one, and it was far too high for a ferromagnetic iodide."}, "notes": ["The couplings are from the energies of collinear orders, with the relaxed crystal held. 15 runs were made, in cells of up to 40 atoms. The k-meshes have 24 to 54 points.", "The magnons are from linear spin-wave theory without anisotropy.", "The Curie–Weiss temperature is much rougher than an ordering temperature, and can have the wrong sign where couplings compete.", "A coupling's neighbours are the number of such pairs that an atom of its first site has, on average.", "With the same couplings, quantum spins S would have mean-field and Curie–Weiss temperatures (S + 1)/S times as large as these classical ones.", "With a U the couplings and magnons may still be too strong. Classical spins order too low, which can hide that in the temperature.", "The remaining notes are on the crystal's structure and ground state.", "In our tests on oxides of divalent Mn or Ni, the gap in r²SCAN with a U was mostly too narrow, by up to 1.8 eV.", "r²SCAN+U can choose the wrong magnetic order, or give one to a crystal that really has none."], "values": {"neel_temperature_K": 45, "mean_field_temperature_K": 71, "curie_weiss_temperature_K": -92, "model_keeps_the_order": true, "magnon_bandwidth_meV": 7.5, "fastest_magnon_speed_km_per_s": 3.6, "slowest_magnon_speed_km_per_s": 1.8, "mean_spins_with_what_they_induce_μB": {"Mn": 5.0}, "chief_couplings": [{"pair": "Mn–Mn", "distance_Å": 3.78, "neighbours": 4, "spins": "opposed", "J_meV": -1.99}, {"pair": "Mn–Mn", "distance_Å": 3.93, "neighbours": 2, "spins": "opposed", "J_meV": -6.04}, {"pair": "Mn–Mn", "distance_Å": 4.41, "neighbours": 2, "spins": "parallel", "J_meV": -0.19}, {"pair": "Mn–Mn", "distance_Å": 5.45, "neighbours": 4, "spins": "parallel", "J_meV": -0.35}, {"pair": "Mn–Mn", "distance_Å": 5.45, "neighbours": 4, "spins": "parallel", "J_meV": -0.24}, {"pair": "Mn–Mn", "distance_Å": 5.91, "neighbours": 4, "spins": "opposed", "J_meV": -0.26}]}, "measured": ["Measured on MnCO3 (R-3c): Curie-Weiss temperature -40 K.", "Measured on MnCO3 (R-3c): Curie-Weiss temperature -64.5 K.", "Measured on MnCO3 (rhodochrosite, R-3c): Néel temperature 31.5 K.", "Measured on MnCO3 (R-3c): Néel temperature 32.4 K (canted, weak ferromagnet).", "Measured on MnCO3 (R-3c): Néel temperature 32.5 K."], "structure": {"cell": {"a": 6.133, "b": 7.865, "c": 4.414}, "sites": [["Mn", "4a", 0, 0, 0], ["C", "4c", 0.134, 0.25, 0.4915], ["O", "4c", 0.0456, 0.25, 0.2288], ["O", "8d", 0.1815, 0.1081, 0.6216]], "relaxed_in": "r²SCAN+U (U = 1.7 eV on Mn)", "starting_structure": "a calculated one from the Open Quantum Materials Database"}, "ground_state": {"method": "r²SCAN+U", "program": "dft", "energy_above_hull_meV_per_atom": 32, "magnetic_order": "antiferromagnetic"}, "notes_on_the_results": {"notes": ["They are fitted to E = −Σ J e·e over pairs of unit vectors, so a positive J favours parallel spins. There are 7 couplings, out to 6.1 Å, which take in those of longer bonds. Of the couplings, 1 is too small to tell from none, and taken as none. The fit misses the energies by 0.02 meV per spin, where those energies span 21 meV per spin.", "All of one atom's couplings add up to: Mn +18.3 meV. In such a sum each counts as positive where it favours this order. In the model, parallel spins lie 21 meV per spin above this order, with the structure held.", "In the model this order is stable against every small turn, so no spiral, canting or other order lies lower.", "The remaining notes are on the crystal's structure and ground state.", "The crystal lies 32 meV per atom above another structure of this formula, a measured one (COD 2101387) in space group R-3c."]}, "run_times": {"this_property": ["r²SCAN+U single point, 4 runs (20 atoms, 54 k-points, spin-polarised): 12 to 16 s each on 4 vCPUs (AMD EPYC), summing to 56 s.", "r²SCAN+U single point, 11 runs (40 atoms, spin-polarised): from 9 s (24 k-points) to 15 s (3×3×3 k-mesh) on 16 vCPUs (AMD EPYC), summing to 2.1 min.", "UppASD, classical Heisenberg Monte Carlo temperature scan with the model's ground state and spin waves (4 spins and 40 couplings per cell, supercells of some thousands of spins): 21 s on 16 vCPUs (AMD EPYC).", "Together these used 44 vCPU-minutes."]}}